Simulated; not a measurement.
{"formula": "C2H4AgN5O5", "space_group": "Cc", "property": "electronic permittivity and Born charges", "method": {"name": "HSE06 perturbation theory, with the ions held, on the structure from r²SCAN+rVV10", "program": "dft", "known_error": "In our tests of HSE06 on 19 crystals without moments, the electronic permittivity was typically 2% from the measured one, and at worst 35% too low, but no tested crystal was molecular or hydrogen-bonded."}, "notes": ["The indices and the reflectance, at normal incidence, hold well below the gap and above the vibrations, and the polarisability is by Clausius and Mossotti's relation. A single permittivity is a mean over directions, and the single index and the reflectance follow from the mean electronic permittivity. The principal indices are listed lowest first, and the birefringence is their spread.", "Tensors have x along a and y in the plane of a and b, and a Born tensor is that of the atom at its site's listed position, with a row for each direction of the field. An element's sites are numbered in the structure's order.", "The structure's stability wasn't tested in HSE06.", "The remaining notes are on the crystal's structure and ground state.", "r²SCAN+rVV10 puts Cu's and Ag's filled d levels too high, so such a compound's gap is typically 0.6 to 1.1 eV too narrow, and can close."], "values": {"electronic_permittivity": 2.76, "refractive_index": 1.66, "principal_refractive_indices": [1.595, 1.632, 1.75], "birefringence": 0.155, "reflectance_below_the_gap": 0.062, "electronic_polarisability_Å3_per_formula_unit": 14.5, "electronic_permittivity_tensor": [[3.05, 0, -0.06], [0, 2.54, 0], [-0.06, 0, 2.67]], "born_charges_e": [{"site": "Ag", "mean": 1.23, "tensor": [[1.54, -0.18, -0.01], [-0.25, 1.17, -0.01], [-0.06, -0.13, 0.99]]}, {"site": "C1", "mean": 1.9, "tensor": [[1.77, 0.18, -0.44], [0.23, 1.18, -1.23], [-0.28, -0.94, 2.74]]}, {"site": "C2", "mean": 1.82, "tensor": [[2.29, 0.23, -0.88], [0.11, 1.01, -0.9], [-0.64, -0.76, 2.17]]}, {"site": "O1", "mean": -1.38, "tensor": [[-0.8, -0.18, 0.33], [-0.15, -1.24, 0.78], [0.32, 0.6, -2.11]]}, {"site": "O2", "mean": -1.09, "tensor": [[-1.85, 0.45, -0.01], [0.22, -0.89, -0.01], [-0.03, -0.01, -0.53]]}, {"site": "O3", "mean": -1.08, "tensor": [[-0.92, -0.1, -0.05], [-0.09, -1.8, -0.04], [-0.06, 0.03, -0.52]]}, {"site": "O4", "mean": -1.38, "tensor": [[-1.85, -0.29, 0.7], [-0.31, -0.75, 0.36], [0.71, 0.25, -1.54]]}, {"site": "O5", "mean": -1.15, "tensor": [[-1.86, -0.71, -0.02], [-0.66, -1.12, -0.14], [-0.13, -0.08, -0.46]]}, {"site": "N1", "mean": -0.75, "tensor": [[-1.22, 0.69, -0.42], [0.23, -0.5, 0.11], [-0.09, 0.18, -0.53]]}, {"site": "N2", "mean": -0.87, "tensor": [[-0.8, -0.34, 0.79], [-0.31, -0.56, 0.65], [0.54, 0.46, -1.26]]}, {"site": "N3", "mean": 1.98, "tensor": [[2.99, 0.1, -0.04], [0.22, 2.58, -0.04], [0.08, 0.06, 0.36]]}, {"site": "N4", "mean": -0.42, "tensor": [[-0.32, -0.13, 0.14], [-0.13, -0.46, 0.03], [0.17, 0, -0.48]]}, {"site": "N5", "mean": -0.8, "tensor": [[-1.26, 0.19, -0.32], [-0.38, -0.36, -0.12], [-0.8, 0.06, -0.78]]}, {"site": "H1", "mean": 0.59, "tensor": [[0.65, -0.18, 0.3], [-0.13, 0.43, 0.02], [0.22, 0.13, 0.67]]}, {"site": "H2", "mean": 0.4, "tensor": [[0.27, -0.01, -0.13], [0.1, 0.31, 0.06], [-0.04, 0.23, 0.62]]}, {"site": "H3", "mean": 0.41, "tensor": [[0.32, 0.04, 0.03], [-0.07, 0.62, 0.18], [-0.04, 0.04, 0.3]]}, {"site": "H4", "mean": 0.6, "tensor": [[1.04, 0.16, 0.03], [0.38, 0.39, -0.07], [0.13, -0.14, 0.35]]}]}, "structure": {"cell": {"a": 9.92, "b": 12.401, "c": 5.358, "beta": 91.79}, "sites": [["Ag", "4a", -0.0053, 0.0867, -0.0057], ["C", "4a", 0.0799, 0.3245, 0.7015], ["C", "4a", 0.187, 0.3999, 0.3729], ["O", "4a", 0.0647, 0.2827, 0.9048], ["O", "4a", 0.101, 0.106, 0.506], ["O", "4a", 0.2229, 0.0389, 0.0064], ["O", "4a", 0.2763, 0.425, 0.2306], ["O", "4a", 0.3197, 0.1181, 0.5049], ["N", "4a", 0.051, 0.4166, 0.3408], ["N", "4a", 0.203, 0.3495, 0.6004], ["N", "4a", 0.215, 0.0631, 0.5066], ["N", "4a", 0.3277, 0.3315, 0.7167], ["N", "4a", 0.4849, 0.1423, 0.0272], ["H", "4a", 0.0094, 0.4049, 0.1661], ["H", "4a", 0.3234, 0.3582, 0.8969], ["H", "4a", 0.3456, 0.2505, 0.7129], ["H", "4a", 0.3961, 0.1085, 0.0815]], "relaxed_in": "r²SCAN+rVV10", "starting_structure": "a measured one from the Crystallography Open Database"}, "ground_state": {"method": "r²SCAN+rVV10", "program": "dft", "energy_above_hull_meV_per_atom": 408, "magnetic_order": "none"}, "notes_on_the_results": {"notes": ["The remaining notes are on the crystal's structure and ground state.", "Its volume ends 6% smaller than in the measured structure from which it began. The calculation leaves out thermal and zero-point expansion."]}, "run_times": {"this_property": ["HSE06 single point (34 atoms, 8 k-points): 39 s on 16 vCPUs (Intel Xeon).", "HSE06 DFPT permittivity and Born charges with their ground state (34 atoms, 8 k-points, further k-points of its own for the field's response): 3.4 min on 16 vCPUs (Intel Xeon).", "Together these used 65 vCPU-minutes."]}}